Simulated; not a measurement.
{"material": "amorphous Hf₅₈La₄₂ oxide", "family": "amorphous high-κ oxides", "design": {"base": "La", "second": "Hf", "second_percent": 58, "third": null, "third_percent": 0, "fourth": null, "fourth_percent": 0, "nitrogen": 0}, "nominal_atomic_percent": {"Hf": 20.79, "La": 15.05, "O": 64.16}, "method": "One cell of this glass, which learned potentials quenched from the melt and DFT then relaxed. One cell's values scatter about the glass's. Springs kept the hot anions from pairing. So fast a quench leaves more disorder than a real glass has, and the composition may really crystallise or unmix. VASP then calculated the cells in r²SCAN+rVV10 at one k-point, without spin. A cell counts as relaxed if no force is over 0.15 eV/Å. A learned potential proposes how the ions follow a strain or a field, and directions in which it slides are pinned. That can leave one cell's modulus a fifth too high. The moduli are Voigt's averages, an upper bound. Neighbours are counted within 1.32 times the cation's usual distance to its three nearest anions, and their means are over the cations. The mean bond length averages each kind of bond's median. The formation energy is from the elements' crystals and molecules, whose runs had their own cutoff and k-meshes, with no correction. The electrons' responses are plain r²SCAN's. The spectrum is of independent electrons on a finer mesh, with the empty bands raised by HSE06's shift. Tauc's line is fitted where α is 30,000 to 200,000 per cm, and no gap is given where it ends well below the cells' lowest transitions. The index is at 633 nm, from ε∞ in a finite field, with that spectrum's dispersion.", "check_against_measurements": {"summary": "Against measurements on dense films and bulk glasses of oxides and oxynitrides, this method's mean error, and its root-mean-square error in a change, were: density 1% low and 5% (45 cases); Young's modulus 18% low and 21% (29 cases); index 1% high and 3% (34 cases); dielectric constant κ 3% low and 37% (76 cases); Tauc gap 13% low and 23% (31 cases, and 1 with no value). Over amorphous materials of all sorts, they were 1% high and 2% for 50 bond lengths, and 1% high and 13% for 53 coordination numbers. No formation energy or thermal conductivity was compared.", "properties": {"density": {"bar": "met", "least_change_taken_as_resolved": "12%"}, "Young's modulus": {"bar": "missed, with an error in a change of 21% (23% among films), against a bar of 11% and 64% for predicting no change", "least_change_taken_as_resolved": "26%"}, "refractive index": {"bar": "missed, with an error in a change of 4.1% among films, against a bar of 3.5% and 19% for predicting no change", "least_change_taken_as_resolved": "7%"}, "dielectric constant κ": {"bar": "missed, with an error in a change of 37% (45% among films), against a bar of 15% and 90% for predicting no change", "least_change_taken_as_resolved": "57%"}, "Tauc gap": {"bar": "missed, with an error in a change of 23%, against a bar of 9% and 39% for predicting no change", "least_change_taken_as_resolved": "26%"}, "mean bond length": {"bar": "missed, with an error in a change of 2.7% among films, against a bar of 2% and 22% for predicting no change", "least_change_taken_as_resolved": "4%"}, "mean coordination number": {"bar": "missed, with an error in a change of 13% (15% among films), against a bar of 10% and 69% for predicting no change", "least_change_taken_as_resolved": "17%"}}}, "known_limit": "In the comparison with measurements, five of nine films with much La or Zr had a calculated κ of 1.6 to 1.8 times the measured one, though two of LaLuO₃ had a third too little. So a rise in κ that comes from adding either may not be real.", "atoms_in_the_cell": {"Hf": 21, "La": 16, "O": 66}, "density_g_per_cm3": 8.124, "youngs_modulus_gpa": 108.646, "mean_coordination": 6.676, "mean_bond_length_angstrom": 2.302, "formation_energy_ev_per_atom": -3.763, "bulk_modulus_gpa": 106.508, "shear_modulus_gpa": 40.845, "failures": [], "structure_from_the_learned_potential": {"cubic_cell_side_angstrom": 11.325, "positions_angstrom": {"Hf": [[8.22, 2.875, 0.39], [9.742, 1.748, 3.326], [9.814, 5.174, 2.749], [0.052, 4.042, 5.778], [5.9, 1.356, 3.846], [3.228, 6.836, 1.989], [7.87, 7.739, 4.255], [10.823, 9.664, 9.471], [6.508, 7.086, 7.079], [11.092, 0.718, 7.047], [1.429, 3.541, 2.357], [2.955, 7.681, 10.072], [0.045, 8.608, 1.25], [8.173, 1.081, 9.208], [8.759, 7.089, 10.046], [6.54, 4.795, 2.323], [2.34, 1.289, 4.268], [4.092, 2.627, 0.696], [9.561, 4.047, 8.996], [1.207, 6.789, 4.362], [6.07, 8.058, 1.109]], "La": [[0.001, 9.998, 4.359], [2.416, 10.35, 7.922], [8.072, 10.761, 1.184], [10.337, 7.298, 6.947], [5.232, 2.191, 7.517], [0.5, 5.508, 11.008], [4.217, 9.184, 4.69], [3.631, 10.65, 1.117], [7.726, 4.072, 5.839], [5.796, 5.25, 10.177], [7.768, 10.886, 6.049], [5.871, 9.626, 9.328], [3.22, 6.304, 7.188], [0.151, 1.216, 11.217], [3.974, 4.295, 4.649], [2.293, 3.01, 8.904]], "O": [[5.662, 5.315, 6.386], [6.569, 0.307, 8.284], [6.802, 9.039, 7.321], [10.221, 9.85, 2.261], [9.314, 8.433, 8.664], [6.162, 3.558, 0.766], [3.643, 8.764, 6.847], [1.275, 8.477, 9.107], [1.75, 5.523, 2.686], [7.24, 1.251, 11.056], [8.384, 3.679, 2.235], [4.461, 3.311, 10.06], [7.872, 0.904, 3.271], [9.288, 10.9, 10.168], [6.064, 3.532, 3.879], [3.633, 9.585, 10.024], [9.189, 0.929, 7.478], [7.976, 5.841, 3.481], [9.183, 9.003, 5.048], [7.467, 6.243, 8.688], [6.846, 1.84, 5.745], [11.021, 10.013, 7.373], [7.668, 3.097, 8.453], [1.434, 0.267, 5.764], [4.342, 8.455, 2.341], [10.943, 3.968, 1.525], [9.509, 2.332, 10.183], [0.497, 0.461, 9.0], [3.209, 6.732, 4.567], [5.849, 10.835, 4.609], [8.553, 4.721, 10.703], [6.861, 6.192, 0.902], [10.454, 6.708, 1.704], [4.86, 7.162, 8.774], [0.587, 10.184, 0.018], [0.502, 2.612, 7.062], [9.771, 4.477, 6.983], [10.336, 8.128, 10.912], [10.123, 0.63, 4.977], [4.124, 1.787, 5.038], [10.294, 5.971, 9.177], [1.108, 5.67, 6.266], [0.762, 8.248, 5.589], [5.089, 1.137, 1.929], [2.404, 5.835, 9.392], [4.622, 5.456, 2.505], [7.278, 8.286, 10.75], [9.888, 3.462, 4.357], [2.761, 10.919, 3.384], [6.102, 7.802, 5.037], [0.172, 3.651, 9.715], [3.466, 1.038, 8.159], [10.716, 5.838, 4.426], [3.241, 2.718, 2.682], [3.454, 3.926, 7.115], [2.293, 3.815, 0.525], [7.378, 8.641, 2.495], [9.523, 1.421, 1.294], [4.371, 6.973, 0.199], [5.793, 9.99, 0.513], [1.352, 8.246, 2.897], [8.212, 6.628, 6.066], [0.561, 1.609, 2.833], [1.573, 3.397, 4.509], [1.864, 7.463, 0.471], [2.869, 1.215, 0.045]]}}, "structure_relaxed_by_dft": {"cubic_cell_side_angstrom": 11.283, "positions_angstrom": {"Hf": [[8.194, 2.861, 0.382], [9.71, 1.736, 3.303], [9.773, 5.151, 2.744], [0.038, 4.038, 5.746], [5.898, 1.364, 3.819], [3.204, 6.803, 2.007], [7.836, 7.708, 4.262], [10.767, 9.589, 9.443], [6.44, 7.089, 7.077], [11.053, 0.721, 7.017], [1.42, 3.531, 2.336], [2.968, 7.638, 10.046], [0.049, 8.567, 1.252], [8.143, 1.104, 9.163], [8.689, 7.021, 10.096], [6.524, 4.792, 2.287], [2.341, 1.288, 4.239], [4.083, 2.608, 0.7], [9.548, 4.044, 8.952], [1.205, 6.78, 4.372], [6.039, 8.038, 1.091]], "La": [[0.028, 9.972, 4.337], [2.377, 10.24, 7.854], [8.052, 10.685, 1.156], [10.289, 7.301, 6.939], [5.21, 2.169, 7.455], [0.513, 5.485, 10.961], [4.195, 9.156, 4.659], [3.551, 10.594, 1.078], [7.689, 4.103, 5.798], [5.742, 5.185, 10.099], [7.76, 10.863, 6.011], [5.829, 9.637, 9.285], [3.189, 6.243, 7.182], [0.13, 1.168, 11.178], [3.953, 4.279, 4.62], [2.272, 2.901, 8.876]], "O": [[5.615, 5.283, 6.387], [6.562, 0.308, 8.22], [6.809, 9.019, 7.303], [10.186, 9.842, 2.24], [9.271, 8.378, 8.676], [6.135, 3.55, 0.743], [3.694, 8.678, 6.833], [1.265, 8.398, 9.059], [1.721, 5.494, 2.708], [7.206, 1.237, 11.004], [8.348, 3.661, 2.229], [4.453, 3.237, 9.999], [7.842, 0.873, 3.241], [9.302, 10.895, 10.133], [6.044, 3.526, 3.832], [3.59, 9.551, 9.975], [9.158, 0.966, 7.441], [7.936, 5.825, 3.467], [9.174, 8.957, 5.032], [7.417, 6.24, 8.692], [6.856, 1.864, 5.691], [10.954, 9.968, 7.364], [7.621, 3.104, 8.45], [1.435, 0.27, 5.746], [4.316, 8.429, 2.335], [10.891, 3.933, 1.508], [9.476, 2.332, 10.141], [0.554, 0.486, 8.94], [3.212, 6.709, 4.507], [5.814, 10.811, 4.617], [8.553, 4.72, 10.676], [6.883, 6.187, 0.832], [10.406, 6.679, 1.694], [4.85, 7.146, 8.765], [0.63, 10.124, 0.024], [0.472, 2.615, 7.038], [9.728, 4.484, 6.949], [10.285, 8.092, 10.891], [10.078, 0.633, 4.97], [4.128, 1.788, 5.004], [10.257, 5.959, 9.159], [1.102, 5.658, 6.24], [0.823, 8.256, 5.608], [5.059, 1.141, 1.902], [2.43, 5.788, 9.378], [4.618, 5.431, 2.473], [7.308, 8.378, 10.748], [9.859, 3.46, 4.327], [2.721, 10.86, 3.357], [6.063, 7.777, 5.038], [0.178, 3.628, 9.671], [3.493, 0.943, 8.106], [10.661, 5.844, 4.421], [3.224, 2.697, 2.681], [3.398, 3.874, 7.079], [2.33, 3.862, 0.545], [7.33, 8.602, 2.503], [9.48, 1.417, 1.283], [4.364, 6.94, 0.21], [5.716, 9.961, 0.517], [1.328, 8.217, 2.902], [8.155, 6.605, 6.068], [0.555, 1.591, 2.83], [1.558, 3.37, 4.494], [1.861, 7.441, 0.482], [2.798, 1.242, 0.047]]}}, "run_times": ["melt and quench on the learned potential PET-MAD-S 1.6 (with VASP's single points, to correct its pressure), 6 runs (98 to 103 atoms): 3,716 to 6,586 s each on 4 vCPUs (AMD EPYC, Intel Xeon).", "r²SCAN+rVV10 relaxation in VASP, 6 runs (98 to 103 atoms): 702 to 4,659 s each on 16 vCPUs (AMD EPYC, Intel Xeon).", "r²SCAN response to a field in VASP, 4 runs (98 to 103 atoms): 1,738 to 3,389 s each on 16 vCPUs (AMD EPYC, Intel Xeon).", "r²SCAN+rVV10 force constants in VASP, 4 runs (98 to 103 atoms): 907 to 2,552 s each on 16 vCPUs (AMD EPYC).", "r²SCAN+rVV10 elastic constants in VASP, 6 runs (98 to 103 atoms): 1,480 to 4,938 s each on 16 vCPUs (AMD EPYC, Intel Xeon).", "HSE06 levels in VASP, 4 runs (98 to 103 atoms): 371 to 561 s each on 16 vCPUs (AMD EPYC, Intel Xeon).", "r²SCAN optical spectrum in VASP, 4 runs (98 to 103 atoms): 807 to 1,834 s each on 16 vCPUs (AMD EPYC)."]}